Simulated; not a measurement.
{"fragment": "CoCp(CO)2", "formula": "CoC7H5O2", "covered_by": "Cl*, 10 in the cell, or 6.4 a nm²", "abbreviations": {"Cp": "cyclopentadienyl, C5H5"}, "face": "CoSi(100)", "about": "Part of a network of reactions for the thermal atomic layer deposition of CoSi on itself. The slab was cut from the crystal at rev-vdW-DF2's lattice (a = 4.419 Å), and is 7.5 Å thick, with its lowest 50% of atoms held and Co and Si outermost. In rev-vdW-DF2 it had the lowest surface energy, by only 1 to 3%, of 29 endings of 6 low-index faces that aren't polar, each in its smallest cell, at chemical potentials midway between those of the film's equilibria with its two neighbouring solids. In rev-vdW-DF2's tests of this slab with Cl, CO and an adatom, a finer k-mesh than the energies' moved an energy of adsorption by up to 0.008 eV (0.5%), a wider cell (where the site was the same) by 0.005 eV (0.3%), and more held layers by 0.01 eV (0.7%), where the percentages are of those energies' mean size. The clean slab has no moment in rev-vdW-DF2, but r²SCAN+rVV10 has a magnetic state that is 20 meV an atom lower, which isn't used.", "method": "Plane-wave PAW DFT in our DFT code. rev-vdW-DF2 made the structures and vibrations, from starts that learned potentials proposed, and r²SCAN+rVV10, optB88-vdW and RPBE are single points on those structures. optB88-vdW is close kin to rev-vdW-DF2, so their agreement shows little. RPBE has no dispersion, so it binds large fragments too weakly, to the slab and to each other. A star marks what is adsorbed. Energies are electronic, with no zero-point energy unless they say so. PET-MAD ran with D3 dispersion. The slab is Co64Si64, with its lowest 64 atoms held, in a cell of 1.56 nm² by 27.5 Å, with a dipole correction. Its k-mesh is 2×2 shifted for structures and 2×2 shifted for energies, which are extrapolated from a Gaussian smearing of 0.2 eV. Each energy had a search for lower electronic states. rev-vdW-DF2's also tested for a magnet, and the other methods have spin only where it found one. In a bond or a structure the slab's atoms are marked (s) and the layer's (l), and z is from the slab's highest atom under the layer alone. Atoms count as bonded within 1.22 times the sum of their covalent radii plus 0.1 Å, and hollows of different stacking aren't told apart. Wavenumbers are with the slab held still, so by the reduced mass the stretch of a bond to one of its atoms is too low, by up to about half where that atom is much the lighter. The layer is held still too, so the stretch of a heavy atom's bond to one of its light atoms can be several times too low. The layer's copies are spectators, and whatever the equation names is added to them. Every structure has that same count, which stay whole on the slab but are arranged anew, and its energy is taken against the layer alone, as its own search arranged it, which needn't be the lowest way. What is added can squeeze the spectators into the rest of a small cell, which can cost more than on a wide face at this coverage. Only a metal atom that is added, bare or in a complex, may bond to spectators, and not if one of its ligands is their like. Any other bond to one counts as another species, and so as another step. Whether such a layer would form, or last at a process's temperature, isn't tested here.", "the_layer_alone_in_rev-vdW-DF2": {"copies_by_their_bonds": {"Cl to 1 Co and 1 Si": 6, "Cl to 1 Co": 2, "Cl to 1 Si": 2}}, "known_errors": ["Against 9 binding energies of H, O and small molecules on Ru, Rh and Ir, derived from measurements, the mean absolute error was 0.33 eV (29% of the mean size) in rev-vdW-DF2, 0.49 (43%) in r²SCAN+rVV10, 0.33 (29%) in optB88-vdW and 0.29 (25%) in RPBE. In rev-vdW-DF2, all of them were too strong. RPBE's error is mostly that of NH₃ and two alkanes, which it binds too weakly or not at all. In rev-vdW-DF2, 7 differences between them of over 0.2 eV (0.61 on average) were 25% off, and 100% had the right sign. So rev-vdW-DF2 missed our pass mark (0.2 eV and 25%, with differences under 50% off and 85% right in sign). Trends between faces are barely tested. No measured case had a halogen, a precursor or a large ligand, or was on Mo or a compound.", "In all 26 whole reactions that were checked against tabulated enthalpies (of metal halides, carbonyls and RuO₄), all four methods put the way from the gaseous precursor to the film too far uphill, by a mean 1.6 to 1.9 eV a molecule (47% to 57% of the mean size). Their spread doesn't show this error, and how it's shared among the steps is unknown.", "That check is of clean faces. Among spectators only two values were checked, water's binding among O on Ru and CO's barrier to burning among O on Rh (with 0.44 of a layer, against the measured 0.5), and the mean absolute error was 0.18 eV (20% of the mean size) in rev-vdW-DF2, 0.33 (37%) in r²SCAN+rVV10, 0.18 (21%) in optB88-vdW and 0.27 (30%) in RPBE. These are too few for a pass.", "A lower arrangement may exist. A fragment that is no step's reactant has seldom had such a start.", "Of 161 random states and tops on covered faces, a search twice as long from another seed found one lower by over 0.1 eV for 29 (18%), by 1.12 eV at most, and only a higher one for 25. It found one for 1 of the 2 that had none.", "In 14 random cases with no spin in the narrower cells, VASP's r²SCAN+rVV10 gave the saddles' heights over their two ends within 0.008 eV of this program's on average (1.0% of their mean size), and 0.04 eV at worst."], "search": "The learned potential PET-MAD relaxed 56 starts, and then 32 changes to the lowest. The starts brought the free molecule down onto the layer or into a hole in it, or took its poses from the clean face, so a lower form may lie behind a barrier. Some were set aside, as it broke up (2 starts). Another learned potential relaxed the lowest again. DFT relaxed 5 of the proposed structures.", "reaction": "CoCp(CO)2(g) → CoCp(CO)2*", "its_energy_eV": {"covered": {"rev-vdW-DF2": -1.34, "r²SCAN+rVV10": -1.57, "optB88-vdW": -1.5, "RPBE": 0.94, "range": "2.51 eV, 188% of their mean size (0.23 eV without RPBE)", "signs": "differ, but only by RPBE's"}, "clean": {"rev-vdW-DF2": -2.22, "r²SCAN+rVV10": -2.5, "optB88-vdW": -2.27, "RPBE": -0.79}}, "rise_from_the_clean_face_eV": {"rev-vdW-DF2": 0.88, "r²SCAN+rVV10": 0.93, "optB88-vdW": 0.77, "RPBE": 1.73, "range": "0.96 eV, 89% of their mean size (0.16 eV without RPBE)", "signs": "agree"}, "in_rev-vdW-DF2": {"bonded": "Co to 1 Co and 1 Si; C to 1 Co", "bonded_on_the_clean_face": "Co to 1 Co and 1 Si; C to 1 Co", "bonds_to_the_slab_Å": {"Co1–Si(s)": [2.4], "Co1–Co(s)": [2.61], "C14–Co(s)": [1.82]}, "own_bonds_Å": {"Co1–C2": 2.12, "Co1–C4": 2.11, "C2–C4": 1.43, "Co1–C6": 2.1, "C4–C6": 1.42, "Co1–C8": 2.08, "C6–C8": 1.44, "Co1–C10": 2.13, "C2–C10": 1.42, "C8–C10": 1.43, "Co1–C12": 1.74, "C12–O13": 1.15, "Co1–C14": 2.01, "C14–O15": 1.18}, "bader_charge_e": 0.06, "bader_charges_e": {"Co1": 0.51, "C2": -0.1, "C4": -0.1, "C6": -0.09, "C8": -0.08, "C10": -0.07, "C12": 0.97, "O13": -1.1, "C14": 0.75, "O15": -1.1}, "work_function_eV": {"the_layer_alone": 6.02, "with_it": 5.09}, "moment_of_the_cell_μB": 0.68, "wavenumbers_cm-1": "37 72 85 94 120 128 156 165 183 244 333 334 375 387 433 480 494 532 556 575 579 804 819 820 829 868 911 940 991 1013 1049 1052 1120 1246 1341 1352 1401 1425 1823 2019 3135 3141 3146 3156 3161", "to_the_nearest_spectators_Å": ["H5–Cl(l) 2.76", "H3–Cl(l) 2.81", "O13–Cl(l) 2.94"], "structure_Å": "Co1 0.00 0.00 2.09; C2 -1.96 -0.20 2.86; H3 -2.85 0.30 2.47; C4 -1.47 -1.48 2.44; H5 -1.90 -2.10 1.67; C6 -0.29 -1.78 3.17; H7 0.33 -2.66 3.07; C8 -0.07 -0.67 4.06; H9 0.76 -0.58 4.76; C10 -1.11 0.29 3.89; H11 -1.20 1.24 4.39; C12 1.66 0.40 2.44; O13 2.69 0.66 2.88; C14 -0.29 1.91 1.55; O15 -0.26 2.85 2.26; Si(s) 0.54 -0.88 -0.07; Co(s) -0.48 1.26 -0.14; Cl(l) -3.14 -4.54 2.01; Cl(l) -4.79 -1.58 1.68; Cl(l) 3.00 3.31 1.65"}, "doubts": ["Some of these results are doubtful; see the notes after them."], "notes_on_the_results": {"doubts": ["CoCp(CO)2*, with the layer, moves an atom of the slab by about 1.14 Å, so it doesn't simply lie on the face as that was cut.", "CoCp(CO)2* has a moment, but r²SCAN+rVV10 would make the whole slab a magnet. So that method ran without spin, and its energy includes rev-vdW-DF2's change with spin, of -0.01 eV."]}, "run_times": ["a search for a fragment's layers with the learned potential PET-MAD (152 atoms): 6,152 s on 16 vCPUs (AMD EPYC).", "anneals by molecular dynamics, and relaxations with a learned potential, and not DFT (138 atoms): 116 s on one shared H100.", "relaxations with a learned potential, and not DFT, 2 runs (138 to 153 atoms): 2 s each on one shared H100.", "rev-vdW-DF2 relaxation of a slab in our DFT code, 10 runs (138 to 153 atoms): 131 to 1,329 s each on 16 vCPUs (AMD EPYC, Intel Xeon).", "rev-vdW-DF2 single point on a slab in our DFT code, with a search for lower electronic states, 6 runs (138 to 153 atoms): 67 to 4,897 s each on 16 vCPUs (AMD EPYC, Intel Xeon).", "a search for a fragment's poses with the learned potential PET-MAD (143 atoms): 3,022 s on 16 vCPUs (AMD EPYC).", "a search for a fragment's poses among spectators with the learned potential PET-MAD (153 atoms): 2,489 s on 16 vCPUs (Intel Xeon).", "r²SCAN+rVV10 single point on a slab in our DFT code, with a search for lower electronic states, 3 runs (138 to 153 atoms): 360 to 441 s each on 16 vCPUs (AMD EPYC, Intel Xeon).", "optB88-vdW single point on a slab in our DFT code, with a search for lower electronic states, 3 runs (138 to 153 atoms): 56 to 813 s each on 16 vCPUs (AMD EPYC).", "RPBE single point on a slab in our DFT code, with a search for lower electronic states, 3 runs (138 to 153 atoms): 48 to 1,651 s each on 16 vCPUs (AMD EPYC, Intel Xeon).", "rev-vdW-DF2 force constants of an adsorbate by finite differences in our DFT code, 3 runs (153 atoms): 1,982 to 2,923 s each on 16 vCPUs (AMD EPYC, Intel Xeon).", "rev-vdW-DF2 relaxation with a molecule's height held in our DFT code, with the learned potential PET-MAD choosing the steps (153 atoms): 1,277 s on 16 vCPUs (AMD EPYC)."]}